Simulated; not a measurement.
{"formula": "Ba4P2O", "space_group": "I4mm", "property": "refractive index and optical absorption", "method": {"name": "r²SCAN+rVV10 by independent particles, moved to HSE06's gap, without excitons, local fields, phonons or spin–orbit coupling", "program": "dft", "known_error": "In our tests on 54 crystals with direct gaps over 1.2 eV, it missed the refractive index measured below the gap by 3% on average, while Abbe numbers were about a quarter too high, and absorption near the edge was often only half the measured."}, "notes": ["The onsets share the error of HSE06's gap. In our tests on 150 semiconductors to which it gave 1 to 4 eV, HSE06 missed the measured gap by 0.3 eV on average, and was up to about 1 eV too narrow in ionic ones.", "Coordinates of k are in the reciprocal axes of the conventional cell."], "caution": "Some of these results are doubtful; see the notes after them.", "structure": {"cell": {"a": 5.062, "c": 17.093}, "sites": [["Ba", "2a", 0, 0, 0], ["Ba", "2a", 0, 0, 0.3576], ["Ba", "4b", 0, 0.5, 0.1752], ["P", "2a", 0, 0, 0.539], ["P", "2a", 0, 0, 0.8088], ["O", "2a", 0, 0, 0.1551]], "relaxed_in": "r²SCAN+rVV10", "starting_structure": "a guess, made by putting other elements into another crystal's structure, and relaxing or resizing it with learned potentials"}, "values": {"refractive_index_at_long_wavelengths": 2.68, "electronic_permittivity": 7.21, "refractive_index_at_589_nm": 3.07, "refractive_index_at_589_nm_by_polarisation": {"across c": 3.01, "along c": 3.19}, "birefringence_at_long_wavelengths": 0.03, "birefringence_at_589_nm": 0.174, "abbe_number": null, "onset_of_direct_absorption_at_1_per_μm_eV": 1.3, "onset_above_band_gap_eV": 0.03, "onset_of_direct_absorption_at_10_per_μm_eV": 2.41, "direct_absorption_at_589_nm_per_μm": 7.1, "efficiency_of_an_ideal_solar_cell_0.5_μm_thick_by_direct_absorption_percent": 31.3}, "ground_state": {"method": "r²SCAN+rVV10", "program": "dft", "energy_above_hull_meV_per_atom": 9, "magnetic_order": "none"}, "notes_on_the_results": {"notes": ["Every transition is moved up by 0.36 eV, which makes the least direct gap 1.27 eV, as in HSE06. That is also its band gap.", "The transition across r²SCAN+rVV10's least direct gap, at the zone-boundary point k = (0, 0, 1), is allowed: its Kane energy 2|p|²/m is 2.03 eV, as a mean over polarisations (3.0 across c and 0.00 along c). That is summed over the 2 transitions within about 0.03 eV of the lowest.", "Some polarisation reaches 1 per μm at 1.29 eV, and at 1.90 eV all of them do, a spread of 0.61 eV. By axis, it is first reached at 1.29 eV across c and 1.90 eV along c.", "Up to 8 eV, the mean ε₂, smoothed by 0.1 eV, has peaks of 8.5 at 3.0 eV, 8.1 at 3.9 eV and 7.6 at 4.7 eV.", "Light of 589 nm lies above the direct gap, so the index there is the real part of a complex one, which we haven't tested and which can change fast with the wavelength. The mean index rises by 0.3432 from 656 to 486 nm, for an Abbe number of 6.0, which doesn't count, since the crystal absorbs at or near those wavelengths.", "Sunlight (AM1.5G) offers 36.5 mA/cm² above the band gap of 1.27 eV, of which a film 500 nm thick on a mirror, with no reflection at its front, absorbs 34.8. With only the radiative loss of a perfect absorber with that gap, a film's efficiency would be 31.3%.", "The remaining notes are on the crystal's structure and ground state.", "The crystal lies 9 meV per atom above another structure of this formula, one from the Materials Project in space group Cmce.", "At its size, the gap in r²SCAN+rVV10 is typically 20 to 40% too narrow, by our tests, and can be under half the real one."]}, "run_times": {"this_property": ["HSE06 single point with band energies (7 atoms, 64 k-points, bands at 2 k-points): 14 s on 16 vCPUs (AMD EPYC).", "r²SCAN+rVV10 single point with independent-particle optics (7 atoms, 72 k-points, 87 bands, k·p interpolation between the k-points): 38 s on 4 vCPUs (AMD EPYC).", "r²SCAN+rVV10 single point with independent-particle optics (7 atoms, 72 k-points, 1 k-point for the optics, 32 empty bands): 24 s on 4 vCPUs (AMD EPYC).", "Together these used 7.9 vCPU-minutes."]}}